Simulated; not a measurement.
{"reaction": "TiH(NMe2)3 → Ti(NMe2)2 + HNMe2", "what": "Reductive elimination of H–NMe2 from tris(dimethylamido)hydridotitanium, in the gas", "ligands": {"NMe2": "dimethylamido"}, "about": "Each species is calculated as one uncharged molecule in vacuum, in its lowest form found, whatever its form in a real solid, liquid or vapour. Molecules are chosen to fill series, and some have never been made.", "series": ["Reductive elimination of H–NMe2 from MH(NMe2)3, in the gas", "Reductive elimination of H–X from TiHX3, in the gas"], "method": {"program": "The DFT code, in Gaussian basis sets, with all electrons and scalar relativity (X2C).", "structures": "Shapes, conformers and spins were searched with the learned potential OrbMol-v2. The lowest few of each spin were then relaxed in PBE0-D3(BJ), which also gave the harmonic vibrations. That used x2c-TZVPPall on C and H, and the energies' basis on other atoms.", "energies": "Single points on those structures, each with a search for lower electronic states, in x2c-TZVPPall (quadruple zeta from K on) with added diffuse functions, and with no counterpoise correction. Open shells are unrestricted, and so is a singlet where that lowers it. Each species has the spin that is lowest in ωB97M-V, which is the main method. ωB97M(2) is a double hybrid. Its second-order term can fail badly for a partly filled d shell, above all in the first row.", "CCSD(T)": "On restricted Hartree–Fock orbitals, in x2c-TZVPPall, plus MP2's change on going to x2c-QZVPPall with added diffuse functions. Hf to Hg instead have cc-pwCVTZ-PP and cc-pwCVQZ-PP, with core potentials. The valence is correlated, with any shells just under it, and the rest is frozen. It isn't extrapolated to a complete basis.", "thermal_terms": "An ideal gas at 1 bar, of rigid rotors with PBE0-D3(BJ)'s unscaled harmonic vibrations. The entropy of modes under about 100 cm⁻¹ is damped by Grimme's formula. Only one conformer counts, so entropies and free energies of floppy molecules are rough. All the methods share these terms, and the spin–orbit shift.", "charges_and_bond_orders": "Intrinsic charges and spin populations come from the DFT code's own form of intrinsic atomic orbitals, and bond orders are Wiberg–Mayer indices in similar orbitals.", "spin_orbit_coupling": "Only degenerate radicals' first-order lowering is counted, from their PBE0 orbitals, or for a free atom from the DFT code's built-in PBE atom."}, "check_against_measurements": "This reaction counts as unchecked, as the check had too few cases like it. On 16 measured enthalpies of reductive elimination (of H2, CH4, SiH4 or a halogen, mostly from groups 13 and 14), ωB97M-V is off by a mean of 11 kJ/mol (3.7%), and passes the marks that were set beforehand.", "check_of_the_search": "Of 139 random reactions that were searched again, with 2.5 times the effort and other random starts, 0 of 263 species and 2 of 32 saddles came out over 4 kJ/mol lower. The largest fall in a barrier was 41 kJ/mol (13%). The reaction enthalpies moved by a mean of 0.1 kJ/mol (0.04%). That leaves out 1 whose repeat hadn't ended.", "doubts": ["Some of these results are doubtful; see the notes after them."], "products_less_reactants": {"enthalpy_at_298_K_kJ_per_mol": {"ωB97M-V": 235.9, "PBE0-D3(BJ)": 230.1, "r²SCAN-D4": 255.2, "ωB97M(2)": 257.2, "CCSD(T)": 275.6}, "agreement": "The 5 values agree on its sign. They span 46 kJ/mol, or 19% of ωB97M-V's.", "its_parts_kJ_per_mol": {"ωB97M-V electronic energy": 227.4, "spin–orbit shift": 0.0, "PBE0-D3(BJ) zero-point energy": 7.9, "heating to 298 K": 0.6}, "PBE0-D3(BJ)_entropy_at_298_K_J_per_mol_K": 187, "ωB97M-V_Gibbs_energy_at_1_bar_kJ_per_mol": {"298 K": 180, "500 K": 142, "700 K": 106}, "D3(BJ)_dispersion's_part_of_PBE0's_value_kJ_per_mol": 22.5}, "barrier": {"path": "One step, in the reactant's spin, in which a hydrogen moves from the centre to the ligand, which leaves. No other mechanism was searched, and one may be faster. No saddle in the product's spin was searched, nor the crossing to it, so the real rate may be higher or lower by powers of ten.", "search": "It's the lowest found in 32 tries with the learned potential OrbMol-v2, refined in PBE0-D3(BJ). Only the potential's own saddle, which lies close by, was followed downhill to both sides.", "check_against_measurements": "This reaction counts as unchecked, as the check had too few cases like it. A check on 9 measured activation energies (of β-hydride elimination from alkyls of B, Al and Ga, and of the decay of SiH4, Si2H6 and GeH4) missed its marks, as only 5 gave a saddle in PBE0. With ωB97M-V added for such saddles, 9 of the same cases give one, and ωB97M-V is off by a mean of 10 kJ/mol (6.3%), and most on Si2H6, whose saddle lies under its products. Its changes between like molecules are 83% off, and too few are clear for a verdict.", "notes": ["The saddle is a singlet, and leads to products of that spin or to their complex. Reaching the triplet product needs a change of spin, and a saddle in that spin may lie lower.", "In enthalpy the saddle lies below the separate products, so parting those takes more than this barrier."], "from_the_separate_reactants_to_the_saddle_without_tunnelling": {"enthalpy_at_298_K_kJ_per_mol": {"ωB97M-V": 199.5, "PBE0-D3(BJ)": 203.3, "r²SCAN-D4": 215.1, "ωB97M(2)": 209.0, "CCSD(T)": 205.9}, "agreement": "The 5 values agree on its sign. They span 16 kJ/mol, or 8% of ωB97M-V's.", "its_parts_kJ_per_mol": {"ωB97M-V electronic energy": 200.4, "spin–orbit shift": 0.0, "PBE0-D3(BJ) zero-point energy": -1.0, "heating to 298 K": 0.0}, "PBE0-D3(BJ)_entropy_at_298_K_J_per_mol_K": 16, "ωB97M-V_Gibbs_energy_at_1_bar_kJ_per_mol": {"298 K": 195, "500 K": 193, "700 K": 192}, "D3(BJ)_dispersion's_part_of_PBE0's_value_kJ_per_mol": 2.5}, "saddle_in_PBE0-D3(BJ)": {"imaginary_wavenumber_cm⁻¹": 966, "breaking": [{"bond": "Ti–H", "length_Å": 1.871, "order": 0.44}, {"bond": "Ti–N", "length_Å": 1.987, "order": 0.71}], "forming": [{"bond": "N–H", "length_Å": 1.241, "order": 0.49}], "moving_hydrogen's_intrinsic_charge_e": 0.07, "centre's_intrinsic_charge_e": 0.81, "atoms_Å": "Ti 0.000 0.000 0.000; H -0.275 1.619 -0.897; C 2.099 1.105 1.803; N 1.149 0.064 1.521; C 1.120 -0.938 2.555; H 3.130 0.721 1.849; H 2.063 1.887 1.040; H 1.889 1.596 2.764; H 0.399 -1.723 2.316; H 0.844 -0.510 3.530; H 2.101 -1.421 2.677; C 1.538 1.717 -2.043; N 0.357 0.935 -1.717; C -0.557 0.802 -2.844; H 2.191 1.801 -1.175; H 1.266 2.727 -2.377; H 2.095 1.221 -2.838; H -1.459 0.276 -2.531; H -0.847 1.786 -3.233; H -0.078 0.232 -3.640; C -2.254 -1.054 1.332; N -1.502 -1.154 0.107; C -2.028 -2.122 -0.810; H -1.828 -0.283 1.984; H -3.301 -0.775 1.150; H -2.254 -2.002 1.891; H -1.409 -2.177 -1.709; H -2.052 -3.130 -0.370; H -3.056 -1.879 -1.120"}}, "rates": {"method": "Transition-state theory for this one path, with no tunnelling or recrossing. It's capped where the step or its reverse would outrun the collisions of hard spheres 5 Å across. No saddle in the product's spin was searched, nor the crossing to it, so the real rate may be higher or lower by powers of ten. It's the forward rate alone, in the high-pressure limit, so a small molecule at a reactor's pressure can be far slower, and a surface far faster. The rates aren't checked against measurements, and an error of 10 kJ/mol changes one 8-fold at 300 °C. The methods share their entropies, whose error can be tenfold too, and isn't in the spread.", "200 °C": {"log10_of_the_rate_per_s": {"ωB97M-V": -8.3, "PBE0-D3(BJ)": -8.8, "r²SCAN-D4": -10.1, "ωB97M(2)": -9.4, "CCSD(T)": -10.8}, "spread_across_methods_in_powers_of_ten": 2.5, "in_ωB97M-V": {"set_by": "the saddle", "ΔH_kJ_per_mol": 198, "log10_of_the_prefactor_of_exp(−ΔH/RT)_per_s": 13.5}}, "300 °C": {"log10_of_the_rate_per_s": {"ωB97M-V": -4.5, "PBE0-D3(BJ)": -4.8, "r²SCAN-D4": -5.9, "ωB97M(2)": -5.4, "CCSD(T)": -5.6}, "spread_across_methods_in_powers_of_ten": 1.4, "in_ωB97M-V": {"set_by": "the saddle", "ΔH_kJ_per_mol": 197, "log10_of_the_prefactor_of_exp(−ΔH/RT)_per_s": 13.5}}, "400 °C": {"log10_of_the_rate_per_s": {"ωB97M-V": -1.8, "PBE0-D3(BJ)": -2.1, "r²SCAN-D4": -3.0, "ωB97M(2)": -2.5, "CCSD(T)": -2.3}, "spread_across_methods_in_powers_of_ten": 1.2, "in_ωB97M-V": {"set_by": "the saddle", "ΔH_kJ_per_mol": 196, "log10_of_the_prefactor_of_exp(−ΔH/RT)_per_s": 13.4}}}, "species": [{"species": "TiH(NMe2)3", "name": "tris(dimethylamido)hydridotitanium", "formula": "C6H19N3Ti", "spin": "singlet", "starts_relaxed": {"by the learned potential": 32, "by DFT, until clearly higher": 1}, "in_PBE0-D3(BJ)": {"bonds_to_the_centre": [{"ligand": "H", "count": 1, "distances_Å": {"Ti–H": 1.736}, "bond_order": 0.77, "relaxed_force_constant_N_per_m": 151, "ligand's_intrinsic_charge_e": -0.39}, {"ligand": "NMe2", "count": 3, "distances_Å": {"Ti–N": 1.88}, "bond_order": 1.03, "relaxed_force_constant_N_per_m": 323, "ligand's_intrinsic_charge_e": -0.28}], "angles_degrees": {"H–Ti–N": [107], "N–Ti–N": [112]}, "centre's_charge_e": {"intrinsic": 1.22, "Bader": 2.03}, "dipole_moment_D": 1.99, "highest_filled_level_eV": -6.28, "orbital_gap_eV": 5.75, "zero_point_energy_kJ_per_mol": 659.5, "entropy_at_298_K_J_per_mol_K": 513, "strongest_harmonic_infrared_bands_[cm⁻¹,km/mol]": [[640, 269], [985, 409], [1647, 376], [2977, 563], [3018, 201]], "atoms_Å": "Ti 0.000 0.000 0.000; H -0.969 1.381 0.409; C 2.142 0.970 1.492; N 1.290 -0.187 1.354; C 1.583 -1.230 2.295; H 3.198 0.719 1.324; H 1.864 1.745 0.768; H 2.057 1.420 2.490; H 0.915 -2.079 2.145; H 1.470 -0.883 3.332; H 2.615 -1.591 2.184; C 2.153 0.474 -2.105; N 0.792 0.356 -1.667; C -0.174 0.581 -2.716; H 2.838 0.292 -1.276; H 2.363 1.473 -2.511; H 2.384 -0.253 -2.896; H -1.195 0.501 -2.327; H -0.074 1.583 -3.151; H -0.069 -0.152 -3.529; C -1.833 -1.741 1.169; N -1.149 -1.486 -0.077; C -1.508 -2.400 -1.125; H -1.544 -1.004 1.927; H -2.922 -1.672 1.055; H -1.597 -2.738 1.566; H -0.964 -2.164 -2.040; H -1.269 -3.437 -0.850; H -2.584 -2.361 -1.345"}}, {"species": "Ti(NMe2)2", "name": "bis(dimethylamido)titanium", "formula": "C4H12N2Ti", "spin": "triplet", "⟨S²⟩_in_ωB97M-V": 2.007, "spins_tried": ["singlet", "triplet"], "electronic_energies_of_other_low_spins_over_this_one_kJ_per_mol": {"broken-symmetry singlet (a mixture of spins, with ⟨S²⟩ = 0.89 in ωB97M-V)": {"ωB97M-V": 25.9, "PBE0-D3(BJ)": 33.0, "r²SCAN-D4": 30.2, "ωB97M(2)": 29.0}}, "starts_relaxed": {"by the learned potential": 66, "by DFT, until clearly higher": 2}, "in_PBE0-D3(BJ)": {"bonds_to_the_centre": [{"ligand": "NMe2", "count": 2, "distances_Å": {"Ti–N": 1.898}, "bond_order": 0.97, "relaxed_force_constant_N_per_m": 289, "ligand's_intrinsic_charge_e": -0.38}], "angles_degrees": {"N–Ti–N": [129]}, "centre's_charge_e": {"intrinsic": 0.75, "Bader": 1.22}, "centre's_intrinsic_spin_population": 2.09, "dipole_moment_D": 0.48, "highest_filled_level_eV": -4.34, "orbital_gap_eV": 3.19, "zero_point_energy_kJ_per_mol": 424.3, "entropy_at_298_K_J_per_mol_K": 429, "strongest_harmonic_infrared_bands_[cm⁻¹,km/mol]": [[596, 119], [970, 228], [1298, 130], [2965, 283], [3002, 361]], "atoms_Å": "Ti 0.000 0.000 0.000; C 0.001 -3.059 0.441; N -0.052 -1.865 -0.347; C -0.181 -2.112 -1.761; H 0.102 -2.811 1.500; H -0.908 -3.667 0.325; H 0.855 -3.696 0.164; H 0.667 -2.681 -2.167; H -0.220 -1.164 -2.322; H -1.103 -2.659 -2.009; C 0.138 2.339 1.451; N 0.150 0.912 1.657; C 0.266 0.533 3.034; H 0.045 2.578 0.379; H 1.063 2.821 1.800; H -0.708 2.828 1.955; H -0.571 0.916 3.637; H 0.273 -0.555 3.128; H 1.193 0.914 3.487"}}, {"species": "HNMe2", "name": "dimethylamine", "formula": "C2H7N", "smiles": "CNC", "spin": "singlet"}], "notes_on_the_results": {"doubts": ["ωB97M-V's reaction energy is 40 kJ/mol below CCSD(T)'s 267 (both electronic), so the main value is unsure.", "The DFT code warned of the saddle in ωB97M-V (changed spin), so that method's value is less sure.", "The DFT code warned of the saddle in ωB97M(2) (changed spin), so that method's value is less sure.", "The DFT code warned of the saddle in r²SCAN-D4 (changed spin, unstable start), so that method's value is less sure."]}, "run_times": ["search over shapes, conformers and spins, with the learned potential OrbMol-v2, 3 runs (10 to 29 atoms): 16 to 261 s each on 4 vCPUs (AMD EPYC).", "PBE0-D3(BJ) relaxations and vibrations, in the DFT code (29 atoms): 170 s on 16 vCPUs (AMD EPYC).", "single points in four functionals, with PBE0's charges and bond orders, in the DFT code, 2 runs (29 atoms): 100 to 372 s each on 16 vCPUs (AMD EPYC).", "PBE0-D3(BJ) relaxations and vibrations, in the DFT code (19 atoms): 852 s on 8 vCPUs (AMD EPYC).", "single points in four functionals, with PBE0's charges and bond orders, in the DFT code, 2 runs (19 atoms): 270 to 394 s each on 8 vCPUs (AMD EPYC).", "PBE0-D3(BJ) relaxations and vibrations, in the DFT code (10 atoms): 17 s on 4 vCPUs (AMD EPYC).", "single points in four functionals, with PBE0's charges and bond orders, in the DFT code (10 atoms): 28 s on 4 vCPUs (AMD EPYC).", "CCSD(T) in a triple-zeta basis, and MP2 in a quadruple-zeta one, in the DFT code, 2 runs (29 atoms): 39 to 48 s each on one H200.", "CCSD(T) in a triple-zeta basis, and MP2 in a quadruple-zeta one, in the DFT code, in which at least one calculation stopped for want of memory (19 atoms): 393 s on 16 vCPUs (AMD EPYC).", "CCSD(T) in a triple-zeta basis, and MP2 in a quadruple-zeta one, in the DFT code (19 atoms): 1,712 s on 32 vCPUs (AMD EPYC).", "CCSD(T) in a triple-zeta basis, and MP2 in a quadruple-zeta one, in the DFT code (10 atoms): 11 s on 8 vCPUs (AMD EPYC).", "search for the saddle point, with the learned potential OrbMol-v2 (29 atoms): 654 s on 4 vCPUs (AMD EPYC).", "PBE0-D3(BJ) saddle search and vibrations, in the DFT code (29 atoms): 217 s on 16 vCPUs (AMD EPYC)."]}